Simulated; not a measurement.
{"formula": "VCrC", "space_group": "Fdd2", "property": "Bader charges", "method": {"name": "r²SCAN, with Bader's analysis of the density", "program": "our DFT code", "known_error": "In our tests on over 100 crystals, our DFT code's and VASP's mean charges of an element differed by 0.01 e in the median, and by about 0.3 e at most, in perchlorates, where our DFT code's match a calculation with all the electrons."}, "notes": ["A Bader charge is not an oxidation state: in a salt it's usually smaller, and in an alloy it also counts how the atoms share the space.", "Our own script averages the atoms' charges, and gives any maximum of the density on a bond between two like atoms of a non-metal or metalloid to those atoms.", "Electrons between the atoms, as in an electride, count as an atom's unless the density has a maximum there.", "The remaining notes are on the crystal's structure and ground state.", "r²SCAN puts the magnetic metals Cr, Fe and Co too low in energy beside many of their compounds, so one that has been made can seem unstable, most of all where that element is among its competing phases.", "r²SCAN can give a metal moments that are too large, or that the real one lacks, and can choose the wrong order."], "structure": {"cell": {"a": 8.854, "b": 9.872, "c": 5.708}, "sites": [["V", "16b", 0.1202, 0.0763, 0], ["Cr", "16b", 0.1205, 0.0757, 0.4949], ["C", "16b", 0.0003, 0.2468, 0.4982]], "relaxed_in": "r²SCAN", "starting_structure": "a calculated one from the Alexandria database"}, "values": {"mean_charges_e": {"V": 1.04, "Cr": 0.77, "C": -1.81}, "mean_basin_volumes_Å3": {"V": 10.1, "Cr": 10.6, "C": 10.5}}, "ground_state": {"method": "r²SCAN", "program": "our DFT code", "energy_above_hull_meV_per_atom": 132, "magnetic_order": "antiferromagnetic"}, "run_times": {"this_property": ["Our DFT code, r²SCAN single point with Bader charges (12 atoms, 720 k-points, spin-polarised): 2.1 min on 16 vCPUs (AMD EPYC)."]}}